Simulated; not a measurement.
{"formula": "Dy2Sn2O7", "space_group": "Fd-3m", "property": "lattice thermal conductivity", "of": {"temperature_K": 600}, "method": {"name": "the phonons' Boltzmann equation with three-phonon, four-phonon and isotope scattering, and wave-like tunnelling between branches, on forces from r²SCAN", "program": "Our DFT code, phono3py 4.13 and FourPhonon 1.3, with our own scripts for the force constants", "known_error": "In our tests near 300 K, some in PBEsol, crystals that were too anharmonic for this method or had imaginary modes came out at 0.3 to 4 times the measured value."}, "notes": ["The crystal is taken as perfectly ordered, and any mixing of its elements on one kind of site, as in a solid solution, would usually lower the conductivity, and greatly if their masses differ widely.", "Wavevectors q are in the reciprocal axes of the conventional cell.", "Our tests of these vibrations against measurement had no crystal with a partly filled 4f shell in the core.", "The values leave out spin–orbit coupling.", "The remaining notes are on the crystal's structure and ground state.", "Dy is calculated as trivalent, with its 4f electrons held in the core, so their moment and levels are left out. Its PAW file is pslibrary's, regenerated with an added f projector that was set by agreement with VASP.", "The gap in r²SCAN is usually too narrow, but the 4f levels that are left out, above all Pr's and Tb's, can really lie inside a wide gap, and make the real one narrower still.", "The ground state's values with spin–orbit coupling are our DFT code's without it, plus the changes that VASP finds in r²SCAN, since our DFT code can't add it with our PAW files that hold 4f electrons in the core."], "caution": "Some of these results are doubtful; see the notes after them.", "values": {"conductivity_W_per_m_K": null}, "structure": {"origin_choice": 2, "cell": {"a": 10.385}, "sites": [["Dy", "16c", 0, 0, 0], ["Sn", "16d", 0.5, 0.5, 0.5], ["O", "8a", 0.125, 0.125, 0.125], ["O", "48f", 0.4119, 0.125, 0.125]], "relaxed_in": "r²SCAN", "starting_structure": "a calculated one from the Materials Project"}, "ground_state": {"method": "r²SCAN", "program": "our DFT code", "energy_above_hull_meV_per_atom": 0, "magnetic_order_without_4f_moments": "none"}, "notes_on_the_results": {"notes": ["The conductivity isn't settled, since at 600 K the calculated widths of its phonons are on average 8.3% of their frequencies, and we trust this perturbation theory only up to 8%. The fitted force constants give no imaginary phonon.", "The solution itself came to 1.98 W/(m K), as a mean over directions. That and the figures below may be far off, and count as no values. In our tests, crystals that were too anharmonic mostly came out at 0.4 to 0.9 times their measured conductivities, but CuI at 4 times. The force constants were fitted to the forces in 32 randomly displaced supercells, with Born charges found by perturbation theory in our DFT code with r²SCAN.", "The heat capacity is 3.03 MJ/(m³ K). In displacements as large as classical thermal motion's, the cubic forces are 19% of the harmonic ones. The strongest bonds set that figure, which says little of a loosely held atom. Over all the modes, most of which carry little heat, the phonons' widths are on average 8.3% of their frequencies. Four-phonon collisions make 22% of the scattering of those that carry the heat.", "Half of the heat is carried by phonons below 49 cm⁻¹, and nine tenths below 272, in a spectrum that reaches 767. Half is carried by free paths of over 17 nm, in modes that hold 0.28% of the heat capacity. Half is carried by phonons that are faster than 3.3 km/s, and half by those that live longer than 4.7 ps. These medians follow whichever modes still carry the heat, so more scattering can raise them.", "By frequency, in steps of 100 cm⁻¹ from zero, the shares of the heat are 73, 11, 6, 2, 1, 1 and 4%, with 1% above 700. By branch, counted from the lowest at each wavevector, the first 6 carry 26, 27, 13, 1, 1 and 6%, and the other 60 together 27%.", "These are the 8 modes with the largest shares of the heat on this mesh of 343 wavevectors, each with its number of equivalent wavevectors, its frequency, speed and lifetime, and their joint share: branch 1 at q = (1/7, 1/7, 1/7), ×8, 29 cm⁻¹, 3.4 km/s, 26 ps, 14.1%; branch 2 at q = (1/7, 1/7, 1/7), ×8, 29 cm⁻¹, 3.4 km/s, 26 ps, 14.1%; branch 3 at q = (1/7, 1/7, 1/7), ×8, 49 cm⁻¹, 6.0 km/s, 4.8 ps, 8.2%; branch 2 at q = (2/7, 2/7, 0), ×12, 45 cm⁻¹, 2.8 km/s, 9.4 ps, 4.1%; branch 6 at q = (3/7, 1/7, 1/7), ×24, 90 cm⁻¹, 4.7 km/s, 1.7 ps, 3.8%; branch 1 at q = (2/7, 0, 0), ×6, 32 cm⁻¹, 3.3 km/s, 10 ps, 3.7%; branch 2 at q = (2/7, 0, 0), ×6, 32 cm⁻¹, 3.3 km/s, 10 ps, 3.7%; branch 2 at q = (3/7, 1/7, 1/7), ×24, 51 cm⁻¹, 2.8 km/s, 4.5 ps, 3.6%. The modes nearest Γ also stand for the longer waves that the mesh misses, so their shares, and those of the lowest frequencies, depend on the mesh. The four-phonon rates are sampled at random, so the lifetime and share of a mode that is scattered mostly that way can be far off.", "It would be 27% higher without four-phonon scattering, the same with one isotope of each element, and the same by relaxation times. Tunnelling between modes gives 34% of it, or 0.68 W/(m K), which is left out of the shares of the heat above. Our own correction for the longest sound waves, which phono3py's mesh samples poorly, gives 14% of the conductivity. In grains of 100 nm, whose walls scatter every phonon, it is 1.67 W/(m K), or 84% as much. That includes 0.68 W/(m K) of tunnelling, which was calculated again with the walls' scattering added to the modes' widths. Of the heat in those grains, tunnelling aside, half is carried below 58 cm⁻¹ and nine tenths below 391, and the lowest three branches carry 56%. Tunnelling isn't calculated again for the mean values without four-phonon scattering and with one isotope of each element, but is held at 0.68 W/(m K).", "By the fitted force constants, the lowest optical mode at Γ is 61 cm⁻¹, with 99% of its kinetic energy on Dy; and the lowest mode of the waves that double the cell, at L, is 62 cm⁻¹, moving the atoms mostly across the wavevector, with 100% of its kinetic energy on Dy. A mode can be low because its atoms are heavy, so these shares needn't show which atom is held most loosely.", "At 600 K its phonons are strongly damped. Heat then also shifts their frequencies, which is left out, and can change the value by a third or more. The 4f levels of Dy, which scatter phonons and hold heat in a real crystal, are left out.", "A separate calculation of its harmonic spectrum, by frozen waves, found no imaginary mode at its own wavevectors."]}, "run_times": {"this_property": ["Drawing of randomly displaced supercells: 1 s on 4 vCPUs (AMD EPYC).", "Our DFT code, r²SCAN single point, 24 runs: from 9 s (110 atoms, 2 k-points) to 26 s (110 atoms, 2×2×2 k-mesh) on 16 vCPUs (AMD EPYC), summing to 5.6 min.", "Our DFT code, r²SCAN single point, 12 runs: from 20 s (88 atoms, 2 k-points) to 25 s (66 atoms, 4 k-points) on 4 vCPUs (AMD EPYC), summing to 4.5 min.", "Our DFT code, r²SCAN DFPT permittivity and Born charges with their ground state (22 atoms, 3×3×3 k-mesh, 4×4×4 k-mesh for the field's response in a reduced basis): 91 s on 16 vCPUs (AMD EPYC).", "phono3py and FourPhonon, phonon Boltzmann transport with three-phonon scattering and randomly sampled four-phonon processes, after a fit of force constants to given forces (22 atoms, 343 three-phonon q-points): 75 s on 16 vCPUs (AMD EPYC).", "Together these used 2.5 vCPU-hours."]}}